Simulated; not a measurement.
{"formula": "LaPdGa3", "space_group": "Cmcm", "property": "electric field gradients and quadrupole couplings", "method": {"name": "r²SCAN", "program": "our DFT code", "known_error": "In our tests on 74 crystals, 83 quadrupole couplings of various elements lay typically 10% from the measured ones, and within 25% four times in five, though small ones can be far off."}, "notes": ["The gradients are for atoms at rest. Vzz is the tensor's principal value of largest size. A coupling is the size of eQVzz/h, for the isotope's tabulated quadrupole moment Q (Stone, IAEA, INDC(NDS)-0833, 2021). A site's number counts its element's sites in the structure's order.", "The gradient at Pd is what is left of large parts that cancel. In our repeats of gradients over 0.3 × 10²¹ V/m² that passed our other checks, our DFT code's and VASP's sizes differed by over a quarter at 3 of 36 sites of Pd and 12 of 55 of Pt."], "caution": "Some of these results are doubtful; see the notes after them.", "values": {"sites": {"La": {"Vzz_1e21_V_per_m2": -2.52, "asymmetry": 0.19, "isotope": "139La", "quadrupole_coupling_size_MHz": 12.5, "highest_NQR_line_MHz": 2.68}, "Pd": {"Vzz_1e21_V_per_m2": 5.22, "asymmetry": 0.14, "isotope": "105Pd", "quadrupole_coupling_size_MHz": 83.3, "highest_NQR_line_MHz": 24.9}, "Ga1": {"Vzz_1e21_V_per_m2": 0.66, "asymmetry": 0.54, "Vzz_axis": "along c", "isotope": "69Ga", "quadrupole_coupling_size_MHz": 2.72, "highest_NQR_line_MHz": 1.42}, "Ga2": {"Vzz_1e21_V_per_m2": 3.07, "asymmetry": 0.68, "Vzz_axis": "along c", "isotope": "69Ga", "quadrupole_coupling_size_MHz": 12.7, "highest_NQR_line_MHz": 6.81}}}, "structure": {"cell": {"a": 6.423, "b": 10.351, "c": 5.939}, "sites": [["La", "4c", 0, 0.2328, 0.25], ["Pd", "4c", 0, 0.9029, 0.25], ["Ga", "4c", 0, 0.6604, 0.25], ["Ga", "8e", 0.2824, 0, 0]], "relaxed_in": "r²SCAN", "starting_structure": "a calculated one from the Alexandria database"}, "ground_state": {"method": "r²SCAN", "program": "our DFT code", "energy_above_hull_meV_per_atom": 0, "magnetic_order": "none"}, "notes_on_the_results": {"notes": ["At Ga1, a coarser mesh of k-points changes the gradient by 8%.", "By Löwdin's projections, Ga1's p orbital along the axis of Vzz holds 0.73 electrons, and the two across it 0.76 each on average; Ga2's p orbital along the axis of Vzz holds 0.67 electrons, and the two across it 0.74 each on average. These counts move charge from anions to cations, so they compare only between sites with like neighbours, and to about 0.03 electron. In our tests an imbalance of under 0.2 electron followed the gradient poorly.", "At La and Pd, a coarser mesh of k-points may change the gradient by up to a quarter, or by 0.04 × 10²¹ V/m² where it is small.", "The remaining notes are on the crystal's structure and ground state.", "An estimate puts this formula's other structure higher. It rests on a stored DFT result in ABINIT's r²SCAN, shifted by a fit to the scale of our DFT code's r²SCAN. Only the shift depends on a structure that a learned potential relaxed."]}, "run_times": {"this_property": ["Our DFT code, r²SCAN single point with electric field gradients, 2 runs (10 atoms): 17 s (1,024 k-points) and 30 s (2,112 k-points) on 16 vCPUs (AMD EPYC).", "Our DFT code, r²SCAN single point (10 atoms, 448 k-points): 37 s on 4 vCPUs (AMD EPYC).", "Together these used 15 vCPU-minutes."]}}